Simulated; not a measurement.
{"formula": "Y3Co2Sn4", "space_group": "C2/m", "property": "Mössbauer parameters", "of": {"nucleus": "119Sn"}, "method": {"name": "r²SCAN", "program": "dft", "known_error": "In our tests its isomer shifts missed 27 measured ones by 0.12 mm/s on average, and its splittings were typically a quarter off, and too large for tin(II)."}, "notes": ["The parameters are for atoms at rest. Velocities are for the γ ray of 23.87 keV. The splitting has the sign of eQVzz, for the excited level's tabulated quadrupole moment Q of −132 mb (Stone, IAEA, INDC(NDS)-0833, 2021). A site's number counts its element's sites in the structure's order.", "The hyperfine field rests on the calculated magnetic order, leaves out its orbital and dipolar parts, and isn't given as a value. At Sb in Pd₂MnSb it was 15% too large (Phys. Rev. C 13, OSTI 7362589).", "The isomer shift is against CaSnO₃ or SnO₂, from the density at the nucleus by a straight line that is fitted to the measured shifts of 27 sites. How well it ranks similar crystals hasn't been tested.", "Spin–orbit coupling is left out, which can move the gradients at and beside Sn. In our tests it moved some heavy elements' by next to nothing, and Bi's in Bi₂Se₃ by over half.", "The gradients are those of the magnetic state, whose order, uneven filling of the orbitals or slight distortion can give a site a gradient or an asymmetry that the structure's symmetry forbids.", "The remaining notes are on the crystal's structure and ground state.", "r²SCAN puts the magnetic metals Cr, Fe and Co too low in energy beside many of their compounds, so one that has been made can seem unstable, most of all where that element is among its competing phases.", "r²SCAN can give a metal moments that are too large, or that the real one lacks, and can choose the wrong order."], "caution": "The crystal's structure or ground state is in some doubt; see the notes after the results.", "values": {"sites": {"Sn1": {"isomer_shift_mm_per_s": 1.73, "quadrupole_splitting_mm_per_s": -1.27, "Vzz_1e21_V_per_m2": 14.3, "asymmetry": 0.65, "Vzz_axis": "at 67° to its shortest bond (to Co)", "contact_hyperfine_field_T": null}, "Sn2": {"isomer_shift_mm_per_s": 1.9, "quadrupole_splitting_mm_per_s": 1.46, "Vzz_1e21_V_per_m2": -17.5, "asymmetry": 0.22, "Vzz_axis": "at 46° to its shortest bond (to Co)", "contact_hyperfine_field_T": null}}, "mean_isomer_shift_mm_per_s": 1.82}, "structure": {"cell": {"a": 11.203, "b": 4.472, "c": 8.591, "beta": 107.37}, "sites": [["Y", "2a", 0, 0, 0], ["Y", "4i", 0.3662, 0, 0.3157], ["Co", "4i", 0.3048, 0, 0.6234], ["Sn", "4i", 0.088, 0, 0.3917], ["Sn", "4i", 0.297, 0, 0.9197]], "relaxed_in": "r²SCAN", "starting_structure": "a calculated one from the Alexandria database"}, "ground_state": {"method": "r²SCAN", "program": "dft", "energy_above_hull_meV_per_atom": 37, "magnetic_order": "antiferromagnetic"}, "notes_on_the_results": {"notes": ["At Sn1 the calculation gives a contact hyperfine field of size 1.6 T.", "At Sn2 the calculation gives a contact hyperfine field of size 4.4 T.", "By Löwdin's projections, Sn1's valence shell holds 1.38 s and 3.16 p electrons, of which the p orbital along the axis of Vzz holds 0.93 electrons, and the two across it 1.11 each on average; Sn2's valence shell holds 1.37 s and 3.01 p electrons, of which the p orbital along the axis of Vzz holds 1.17 electrons, and the two across it 0.92 each on average. These counts move charge from anions to cations, so they compare only between sites with like neighbours, and to about 0.03 electron. In our tests such counts followed large changes of a gradient, but not always those of about 10%. In a few test crystals an s electron was worth about +3.6 mm/s of shift, and a p electron −0.4.", "The remaining notes are on the crystal's structure and ground state.", "In its magnetic order, a distortion shifts atoms by up to 0.02 Å, which is averaged out in the structure that is given."]}, "run_times": {"this_property": ["r²SCAN single point with electric field gradients, 2 runs (18 atoms, spin-polarised): 3.4 min (240 k-points) and 9.3 min (486 k-points) on 16 vCPUs (AMD EPYC).", "r²SCAN single point (18 atoms, 240 k-points, spin-polarised): 4.9 min on 16 vCPUs (AMD EPYC).", "Together these used 4.7 vCPU-hours."]}}